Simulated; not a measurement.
{"formula": "IrBrCl3", "space_group": "Cc", "property": "band gap", "method": {"name": "HSE06, without phonons or spin–orbit coupling", "program": "The DFT code (and the DFT code for the ground state's spin–orbit coupling)", "known_error": "In our one test on a magnet of a 4d or 5d metal HSE06's gap was about 2 eV wider than the measured one, and in 44 magnetic insulators of 3d metals it missed by 0.7 eV on average."}, "notes": ["Whether the gap is direct is judged in the zone of the magnetic cell, which is twice as large as the crystal's primitive cell and folds its bands.", "HSE06 with spin–orbit coupling isn't set up here for magnets.", "Spin–orbit coupling, which is left out, may change this gap.", "An atomic sphere holds only a third to three quarters of a 4d or 5d ion's spin.", "The remaining notes are on the crystal's structure and ground state.", "The ground state's two gaps alone don't show whether spin–orbit coupling has inverted the bands.", "Without a U, r²SCAN+rVV10 can turn an insulating oxide or halide with moments into a metal.", "The magnetic orders were compared without spin–orbit coupling, which is strong on Ir, and can change which is lowest.", "r²SCAN+rVV10 can give a metal moments that are too large, or that the real one lacks, and can choose the wrong order."], "structure": {"cell": {"a": 6.915, "b": 13.905, "c": 6.028, "beta": 124.92}, "sites": [["Ir", "4a", 0, 0.0655, 0], ["Br", "4a", 0.2545, 0.1839, 0.0082], ["Cl", "4a", 0.2228, 0.06, 0.475], ["Cl", "4a", 0.2559, 0.3227, 0.4877], ["Cl", "4a", 0.2733, 0.4411, 0.0242]], "relaxed_in": "r²SCAN+rVV10", "starting_structure": "a calculated one from the Alexandria database"}, "values": {"band_gap_eV": 0.71, "gap_type": "indirect", "least_direct_gap_eV": 0.75, "band_gap_with_spin_orbit_eV": null, "sizes_of_the_largest_moments_within_atomic_spheres_μB": {"Ir": 0.43, "Br": 0.17, "Cl": 0.1}}, "ground_state": {"method": "r²SCAN+rVV10", "program": "The DFT code, and the DFT code for spin–orbit coupling, in r²SCAN's locally collinear form", "energy_above_hull_meV_per_atom": 57, "band_gap_eV": 0.0, "band_gap_with_spin_orbit_eV": 0.08, "magnetic_order": "antiferromagnetic", "kind_of_order_is_decided_in_this_method": false}, "notes_on_the_results": {"notes": ["The structure was relaxed as a metal's, since r²SCAN+rVV10 leaves it no gap.", "The remaining notes are on the crystal's structure and ground state.", "Spin–orbit coupling takes the ground state's largest spin moment from 0.35 to 0.21 μB.", "The run with the coupling has a gap of 0.08 eV, and the ground state has none without it, where one under 0.05 eV counts as none. With the coupling, single spins ended up to 39° from their starting order and axis, so its changes include that.", "With spin–orbit coupling, Ir's spin density can point many ways within each atom, and r²SCAN has no unique form for that. The run with it takes the locally collinear form, which follows the spin's direction at each point. The gap and Ir's spin can depend strongly on that choice, and on the code. The projected form, which is the DFT code's default and takes only the spin along one axis, tends to give narrower gaps, and the multicollinear form wider ones. None is known to be the most accurate."]}, "run_times": {"this_property": ["HSE06 single point with band energies, 3 runs (20 atoms, 40 k-points, bands at 7 k-points, spin-polarised): 87 s to 2.5 min each on 32 vCPUs (Intel Xeon), summing to 6.3 min.", "PBEsol+U single point, 6 runs (20 atoms, 8 k-points, spin-polarised): 8 to 16 s each on 4 vCPUs (Intel Xeon), summing to 80 s.", "PBEsol+U search for the lowest filling of the orbitals (20 atoms, 8 k-points, spin-polarised, light settings): 40 s on 4 vCPUs (Intel Xeon).", "Together these used 3.5 vCPU-hours."]}}